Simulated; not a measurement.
{"formula": "LaCl2F", "space_group": "C2/c", "property": "Bader charges", "method": {"name": "r²SCAN, with Bader's analysis of the density", "program": "our DFT code", "known_error": "In our tests on over 100 crystals, our DFT code's and VASP's mean charges of an element differed by 0.01 e in the median, and by about 0.3 e at most, in perchlorates, where our DFT code's match a calculation with all the electrons."}, "notes": ["A Bader charge is not an oxidation state: in a salt it's usually smaller, and in an alloy it also counts how the atoms share the space.", "Our own script averages the atoms' charges, and gives any maximum of the density on a bond between two like atoms of a non-metal or metalloid to those atoms.", "The remaining notes are on the crystal's structure and ground state.", "The gap of a halide in r²SCAN is typically 25 to 35% too narrow, by our tests."], "values": {"mean_charges_e": {"La": 2.25, "Cl": -0.74, "F": -0.78}, "mean_basin_volumes_Å3": {"La": 19.4, "Cl": 29.9, "F": 16.1}}, "structure": {"cell": {"a": 9.294, "b": 6.12, "c": 7.2, "beta": 109.76}, "sites": [["La", "4e", 0, 0.2336, 0.25], ["Cl", "8f", 0.1903, 0.4713, 0.6072], ["F", "4a", 0, 0, 0]], "relaxed_in": "r²SCAN", "starting_structure": "a calculated one, made by putting other elements into a structure from the Materials Project or the Crystallography Open Database and relaxing it with the learned potential PET-OMat"}, "ground_state": {"method": "r²SCAN", "program": "our DFT code", "energy_above_hull_meV_per_atom": 20, "magnetic_order": "none"}, "run_times": {"this_property": ["Our DFT code, r²SCAN single point with Bader charges (8 atoms, 192 k-points): 10 s on 4 vCPUs (AMD EPYC)."]}}